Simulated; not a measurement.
{"formula": "YRhGe", "space_group": "Pnma", "property": "Bader charges", "method": {"name": "r²SCAN, with Bader's analysis of the density", "program": "our DFT code", "known_error": "In our tests on over 100 crystals, our DFT code's and VASP's mean charges of an element differed by 0.01 e in the median, and by about 0.3 e at most, in perchlorates, where our DFT code's match a calculation with all the electrons."}, "notes": ["A Bader charge is not an oxidation state: in a salt it's usually smaller, and in an alloy it also counts how the atoms share the space.", "Our own script averages the atoms' charges, and gives any maximum of the density on a bond between two like atoms of a non-metal or metalloid to those atoms.", "Electrons between the atoms, as in an electride, count as an atom's unless the density has a maximum there."], "values": {"mean_charges_e": {"Y": 1.68, "Rh": -1.1, "Ge": -0.59}, "mean_basin_volumes_Å3": {"Y": 15.0, "Rh": 21.7, "Ge": 19.5}}, "structure": {"cell": {"a": 6.93, "b": 4.294, "c": 7.541}, "sites": [["Y", "4c", 0.0024, 0.25, 0.1957], ["Rh", "4c", 0.1545, 0.25, 0.5679], ["Ge", "4c", 0.2901, 0.25, 0.896]], "relaxed_in": "r²SCAN", "starting_structure": "a calculated one from the Materials Project"}, "ground_state": {"method": "r²SCAN", "program": "our DFT code", "energy_above_hull_meV_per_atom": 0, "magnetic_order": "none"}, "run_times": {"this_property": ["Our DFT code, r²SCAN single point with Bader charges (12 atoms, 400 k-points): 13 s on 16 vCPUs (AMD EPYC)."]}}